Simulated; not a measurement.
{"formula": "Na2Cu2TiSe4", "space_group": "C2/m", "property": "band gap", "method": {"name": "HSE06, without phonons or spin–orbit coupling", "program": "dft", "known_error": "In our tests HSE06 closed several narrow gaps, of up to 0.3 eV, and an optical one of 0.75 eV. A zero can also be false where the real crystal has a lower symmetry."}, "notes": ["The calculation keeps the crystal's symmetry, so it could miss a gap that needs orbitals or charges to order, or atoms to pair."], "caution": "Some of these results are doubtful; see the notes after them.", "structure": {"cell": {"a": 14.107, "b": 3.771, "c": 7.279, "beta": 112.09}, "sites": [["Na", "4i", 0.1349, 0, 0.5662], ["Cu", "4i", 0.3163, 0, 0.015], ["Ti", "2a", 0, 0, 0], ["Se", "4i", 0.1991, 0, 0.2036], ["Se", "4i", 0.49, 0, 0.2418]], "relaxed_in": "r²SCAN", "starting_structure": "a calculated one, made by putting other elements into a structure from the Materials Project or the Crystallography Open Database and relaxing it with the learned potential PET-OMat"}, "values": {"band_gap_eV": 0.0}, "ground_state": {"method": "r²SCAN", "program": "dft", "energy_above_hull_meV_per_atom": 42, "band_gap_eV": 0.0, "magnetic_order": "ferromagnetic", "kind_of_order_is_decided_in_this_method": false}, "notes_on_the_results": {"notes": ["HSE06 loses the moments that r²SCAN has, so its result is for a state without any.", "The bands touch, cross or nearly do, so any gap is under 0.05 eV.", "The band edges aren't followed once the gap has closed, so how far the bands overlap or have crossed is unknown.", "The remaining notes are on the crystal's structure and ground state.", "The crystal lies 42 meV per atom above another structure of this formula, one from our own calculations in space group Pm.", "The magnetic order is undecided, since the lowest states are too close to rank with confidence. DFT often gives a metal weak moments that the real one lacks, so this one's may not be real."]}, "run_times": {"this_property": ["HSE06 single point with band energies, 2 runs (9 atoms, 80 k-points, bands at 7 k-points, spin-polarised): 56 s to 2.0 min each on 16 vCPUs.", "PBEsol+U single point, 6 runs (9 atoms, 16 k-points, spin-polarised): 5 to 11 s each on 4 vCPUs (Intel Xeon 6975P-C), summing to 51 s.", "PBEsol+U search for the lowest filling of the orbitals (9 atoms, 16 k-points, spin-polarised, light settings): 2.6 min on 4 vCPUs (AMD EPYC 9R45).", "Together these used 61 vCPU-minutes."]}}